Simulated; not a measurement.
{"formula": "FeU2S5", "space_group": "C2/c", "property": "orbital make-up of the electronic states", "method": {"name": "r²SCAN, with Löwdin's projections of the states", "program": "our DFT code", "known_error": "In our tests on 61 crystals, our DFT code and VASP agreed within 0.05 eV on a centre and 1 point on a share nine times in ten, but another choice of orbitals often changes a share by 10 to 60% of itself, and typically moves a centre by 0.1 eV, or by 0.3 for an early metal's d and 0.7 for a metal's p."}, "notes": ["Our DFT code projects the states on free atoms' orbitals, made orthogonal by Löwdin's method, and our own script averages over energy, so counts and shares are approximate.", "A shell's centre is the mean energy of the middle 80% of its filled states, over all its element's atoms, and its marks are the means around their 10% and 90% points. Its count includes its share of the bonds, so a formally empty shell has one too.", "Energies are from the valence-band top, and states are counted down to −12 eV, or −17 for U 6d and S 3p. A shell may have gaps between its marks, so its centre is a mean and needn't be a level. Weight in a distant band can pull a mark far out, and the centre too.", "In reality the 5f states of U are much changed by spin–orbit coupling and by correlation, which are left out, so their figures are only a rough guide.", "The shares of the highest filled and the lowest empty state are means over any states that are degenerate with them. Those within 0.3 eV can differ, since a flatter band nearby can outweigh that state.", "The rest of the states lies in shells that aren't named, such as most elements' outer s, or in no orbital, as between the atoms. Most metals' empty p shells aren't projected on, so their neighbours' counts and shares take in part of that weight.", "The d shell of U is wide enough to take in part of the neighbours' states, so its weight in the filled states can be too high.", "The remaining notes are on the crystal's structure and ground state.", "A partly filled 5f shell has several states in r²SCAN, and a calculation can end in one that is up to 0.1 eV per atom above the lowest, with another gap and another ranking of the magnetic orders.", "The ground state's moments on uranium are the spins alone, without the orbital moments that spin–orbit coupling brings. The real moments on uranium, and their order, may be quite different, or they may vanish.", "r²SCAN puts the filled 5f levels of uranium too high and the empty ones too low, so the real gap may be much wider than r²SCAN's.", "With spin–orbit coupling a gap in r²SCAN is usually too narrow, so it needn't be nearer the real one than the gap without.", "r²SCAN can choose the wrong magnetic order, or give one to a crystal that really has none."], "values": {"filled_shells": {"Fe 3d": {"electrons_per_atom": 6.3, "centre_eV": -3.47, "lower_mark_eV": -5.1, "upper_mark_eV": -0.6}, "U 6d": {"electrons_per_atom": 2.3, "centre_eV": null, "lower_mark_eV": null, "upper_mark_eV": -1.9}, "U 5f": {"electrons_per_atom": 2.9, "centre_eV": -0.74, "lower_mark_eV": -2.9, "upper_mark_eV": -0.1}, "S 3p": {"electrons_per_atom": 4.5, "centre_eV": -3.14, "lower_mark_eV": -5.1, "upper_mark_eV": -1.3}}, "shares_within_0.3_eV_of_the_valence_band_top_percent": {"U 5f": 78, "Fe 3d": 10, "S 3p": 9, "U 6d": 2, "the rest": 1}, "shares_within_0.3_eV_of_the_conduction_band_bottom_percent": {"U 5f": 62, "Fe 3d": 25, "S 3p": 7, "U 6d": 4, "the rest": 3}, "shares_of_the_highest_filled_state_percent": {"U 5f": 58, "Fe 3d": 22, "S 3p": 16, "U 6d": 2, "the rest": 2}, "shares_of_the_lowest_empty_state_percent": {"U 5f": 68, "Fe 3d": 22, "S 3p": 4, "U 6d": 3, "the rest": 3}}, "structure": {"cell": {"a": 14.809, "b": 6.376, "c": 6.993, "beta": 97.69}, "sites": [["Fe", "4c", 0.25, 0.25, 0], ["U", "8f", 0.1062, 0.2202, 0.583], ["S", "4e", 0, 0.075, 0.25], ["S", "8f", 0.0918, 0.3796, 0.9307], ["S", "8f", 0.2193, 0.0758, 0.3112]], "relaxed_in": "r²SCAN", "starting_structure": "a calculated one from the Materials Project"}, "ground_state": {"method": "r²SCAN", "program": "our DFT code", "energy_above_hull_meV_per_atom": 0, "magnetic_order": "antiferromagnetic"}, "notes_on_the_results": {"notes": ["Part of U 6d lies far down, among the s bands, which pull its lower mark down to −12.8 eV, and can pull its centre too, which comes out at −5.27 eV, so neither is given as a value."]}, "run_times": {"this_property": ["Our DFT code, r²SCAN single point with density of states (16 atoms, 5×5×5 k-mesh, 800-point k-mesh for the density of states, spin-polarised): 3.4 min on 16 vCPUs (AMD EPYC)."]}}